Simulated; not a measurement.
{"formula": "LaPtTe", "space_group": "C2/m", "property": "relaxed structure and formation energy", "method": {"name": "r²SCAN+rVV10", "program": "our DFT code"}, "notes": ["A learned potential took the relaxation's first steps, and DFT finished it. No distortion of lower symmetry was looked for, except any that an order of spins or orbitals brings, so the crystal may be unstable against one.", "The values with spin–orbit coupling rest on a further run, with no atom moved. All the others leave it out. In our tests on six compounds, our DFT code and VASP differed by 0.01 eV per atom on average in the coupling's effect on the formation energy.", "The hull is built from a list of measured and predicted phases of these elements, in the same method. Most of those were relaxed by a learned potential and then loosely by DFT, which in a few left the potential's cell as it was.", "In our tests the cohesive energies of 22 transition metals missed by 0.4 eV per atom on average, and a compound carries its elements' errors in proportion.", "The formation energy is relative to double hcp La, fcc Pt and trigonal Te.", "Our list of phases has no other structure of this formula, so none was compared."], "caution": "Some of these results are doubtful; see the notes after them.", "values": {"formation_energy_eV_per_atom": -1.377, "energy_above_hull_meV_per_atom": 116, "cohesive_energy_eV_per_atom": 5.66, "band_gap_eV": 0.0, "states_at_fermi_level_per_eV_per_atom": 0.04, "unenhanced_sommerfeld_coefficient_mJ_per_K2_per_mol_of_atoms": 0.09, "density_g_per_cm3": 9.21, "volume_Å3_per_atom": 27.74, "magnetic_order": "none", "formation_energy_with_spin_orbit_eV_per_atom": -1.345, "band_gap_with_spin_orbit_eV": 0.0, "states_at_fermi_level_with_spin_orbit_per_eV_per_atom": 0.04, "dimensions_of_bonding": 3, "is_polar": false, "nearest_neighbours_Å": {"Pt–Pt": 2.65, "Pt–Te": 2.71, "La–Pt": 3.13}, "neighbours": {"La": "5 Pt (2 at 3.13, 2 at 3.15 and 1 at 3.46 Å), 5 Te (3 at 3.33, 1 at 3.38 and 1 at 3.45 Å) and 1 La at 3.60 Å", "Pt": "1 Pt at 2.65 Å, 2 Te at 2.71 Å and 5 La (2 at 3.13, 2 at 3.15 and 1 at 3.46 Å)", "Te": "2 Pt at 2.71 Å (109° apart) and 5 La (3 at 3.33, 1 at 3.38 and 1 at 3.45 Å)"}, "lowest_mixture_of_other_formulas": [{"formula": "La2Te3", "space_group": "Pnma", "share_of_atoms": 0.556, "formation_energy_eV_per_atom": -1.885, "structure_is_by_analogy": true}, {"formula": "La2Pt7", "space_group": "R-3m", "share_of_atoms": 0.294, "formation_energy_eV_per_atom": -0.942, "structure_is_by_analogy": true}, {"formula": "La7Pt16", "space_group": "I-42m", "share_of_atoms": 0.15, "formation_energy_eV_per_atom": -1.123, "structure_is_by_analogy": true}], "energy_above_that_mixture_meV_per_atom": 116}, "structure": {"cell": {"a": 11.304, "b": 4.4, "c": 6.724, "beta": 95.54}, "sites": [["La", "4i", 0.1221, 0, 0.1928], ["Pt", "4i", 0.4228, 0, 0.1364], ["Te", "4i", 0.1618, 0, 0.6901]], "relaxed_in": "r²SCAN+rVV10", "before_relaxation": {"source": "a calculated one from the Alexandria database", "space_group": "C2/m", "cell": {"a": 11.305, "b": 4.44, "c": 6.791, "beta": 94.79}, "sites": [["La", "4i", 0.1216, 0, 0.1898], ["Pt", "4i", 0.4208, 0, 0.1354], ["Te", "4i", 0.1633, 0, 0.688]]}}, "notes_on_the_results": {"notes": ["The states at the Fermi level are averaged over about 0.1 eV. Its bands overlap so little that this average may be what gives it most of them, so they and the Sommerfeld coefficient are only rough.", "Through its 5 Te, La shares edges with 6 La, and corners with 8 La (La–Te–La 83 to 165°). That count leaves out Pt.", "No lower state came from starting with parallel spins.", "It has no gap, as the valence and conduction bands overlap, by at least 0.14 eV.", "With spin–orbit coupling it has no gap, as the valence and conduction bands overlap by at least 0.14 eV. Without it there is none, as they overlap by at least 0.14 eV. The two overlaps come from different k-points, so a change in them needn't all be the coupling's.", "Its bands, in r²SCAN+rVV10, touch or overlap only slightly, and that functional can close a real gap."], "on_the_method": {"known_error": "On compounds with a large volume per atom in our tests, it missed measured formation enthalpies by 0.06 eV per atom and volumes by 1.7% on average. Its competing phases and elements may have used any of our builds. Put on one zero, their energies agreed within 0.13 meV per atom in nine of ten, but about one magnetic run in fifty ended in another state."}}, "run_times": {"relaxation_and_ground_state": ["The learned potential PET-MAD, first guess at the structure, which DFT may not use (6 atoms): 16 s on 4 vCPUs (AMD EPYC).", "Our DFT code, r²SCAN+rVV10 single point, 2 runs (6 atoms): 14 s (240 k-points, light settings) and 18 s (60 k-points, spin-polarised) on 4 vCPUs (Intel Xeon).", "Our DFT code, r²SCAN+rVV10 single point, 3 runs (6 atoms): from 6 s to 11 s (both of those: 240 k-points, spin-polarised, light settings) on 16 vCPUs (AMD EPYC), summing to 25 s.", "Our DFT code, r²SCAN+rVV10 relaxation (6 atoms, 240 k-points, 7 steps): 9 s on 16 vCPUs (AMD EPYC).", "Our DFT code, r²SCAN+rVV10 single point with band energies, 2 runs (6 atoms, 288 k-points): 22 s (bands at 1,327 k-points) and 24 s (bands at 396 k-points) on 16 vCPUs.", "Our DFT code, r²SCAN+rVV10 single point with band energies, 2 runs (6 atoms, 288 k-points): 26 s (bands at 32 k-points) and 32 s (bands at 22 k-points) on 4 vCPUs (Intel Xeon).", "Our DFT code, r²SCAN+rVV10 single point with density of states (6 atoms, 144 k-points, 1,152-point k-mesh for the density of states): 12 s on 16 vCPUs (AMD EPYC).", "Our DFT code, r²SCAN+rVV10+SOC single point with density of states (6 atoms, 144 k-points, 1,152-point k-mesh for the density of states): 1.9 min on 16 vCPUs (AMD EPYC).", "Our DFT code, r²SCAN+rVV10+SOC single point with band energies (6 atoms, 144 k-points, bands at 12 k-points): 9 s on 16 vCPUs (AMD EPYC).", "Together these used 64 vCPU-minutes."]}}